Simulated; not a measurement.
{"formula": "Bi6ZnO7(PO4)2", "space_group": "C2", "property": "point defect", "of": {"defect": "Er on Bi's site", "site": ["Bi", "4c", 0.0278, 0.543, 0.7444]}, "method": {"name": "HSE06 supercell at one k-point, with the atoms held where r²SCAN left them after a search in PBEsol, and corrected for its size, with the 4f electrons of Er held in the core, as many as Er³⁺ has", "program": "VASP 6.6.1, with our DFT code for the band gap and the permittivities, and pydefect 0.10.1 for the correction", "known_error": "This sort of defect wasn't checked systematically, but donors' levels deeper than 0.1 eV were 0.3 eV from measured ones on average, and anion vacancies' 0.5 eV; any level at which the 4f shell of Er gains or loses an electron is missing, and so is any charge that needs one; it binds localised holes less deeply than our study in r²SCAN, by up to 2 eV in the widest gaps."}, "notes": ["An electron that might trap itself beside it wasn't sought.", "The remaining notes are on the crystal's structure and ground state.", "With spin–orbit coupling a gap in r²SCAN is usually too narrow, so it needn't be nearer the real one than the gap without."], "caution": "Some of these results are doubtful; see the notes after them.", "structure": {"cell": {"a": 15.232, "b": 5.456, "c": 17.123, "beta": 104.6}, "sites": [["Bi", "4c", 0.0219, 0, 0.4039], ["Bi", "4c", 0.0278, 0.543, 0.7444], ["Bi", "4c", 0.0709, 1.0072, 0.924], ["Bi", "4c", 0.0958, 0.5032, 0.0881], ["Bi", "4c", 0.1429, 0.0201, 0.244], ["Bi", "4c", 0.2083, 0.4855, 0.3904], ["Zn", "4c", 0.1893, 0.9761, 0.77], ["P", "4c", 0.1389, 0.4371, 0.5754], ["P", "4c", 0.2163, 0.4667, 0.8979], ["O", "2a", 0, 0.26, 0], ["O", "2a", 0, 0.7502, 0], ["O", "4c", 0.0229, 0.7373, 0.1612], ["O", "4c", 0.0327, 0.2333, 0.1595], ["O", "4c", 0.0516, 0.3837, 0.6044], ["O", "4c", 0.0688, 0.911, 0.7099], ["O", "4c", 0.0924, 0.7201, 0.3375], ["O", "4c", 0.0944, 0.2102, 0.3365], ["O", "4c", 0.1409, 0.2719, 0.5026], ["O", "4c", 0.1438, 0.7087, 0.5553], ["O", "4c", 0.1754, 0.6945, 0.8462], ["O", "4c", 0.176, 0.4502, 0.9706], ["O", "4c", 0.1808, 0.2386, 0.8438], ["O", "4c", 0.1795, -0.0239, 0.0835], ["O", "4c", 0.2063, 0.4034, 0.2646], ["O", "4c", 0.2222, 0.3598, 0.6449]], "relaxed_in": "r²SCAN", "starting_structure": "a calculated one from the Materials Project"}, "values": {"stable_charges": null, "transition_levels": null}, "ground_state": {"method": "r²SCAN", "program": "our DFT code", "energy_above_hull_meV_per_atom": 0, "magnetic_order": "none"}, "notes_on_the_results": {"notes": ["Charges from +2 to −2 were calculated, in a supercell of 144 atoms whose images lie 11.2 Å apart. There, at one mean-value k-point, away from Γ, VASP relaxed 18 defect structures with PBEsol, and then, with r²SCAN, the best at each charge that the defect held. A relaxation stops, often at its first step in the second functional, once it is predicted to gain under 4 meV more in the first or 8 meV in the second, and that gain is counted. One that runs out of steps may have up to 50 meV left. The size correction (after Kumagai and Oba) uses a static permittivity of 20 to 38 by axis. Of three sites it is on the one that is lowest at a charge of 0, by 0.05 and 0.15 eV in PBEsol. Its other charges were started only there, and on another site its levels may differ. Of the six sites that Bi has, only three were calculated.", "VASP then ran HSE06 on three of the defect's structures and on the perfect cell, with the atoms held. Those are the states that were stable in r²SCAN or might become so, and the hybrid hasn't tested any other charge. The valence-band top is the perfect cell's highest level, moved by r²SCAN's step from its k-point to the true top, and the gap of 4.1 eV is HSE06's by our DFT code. These values leave out spin–orbit coupling, which narrows the ground state's gap by 0.39 eV.", "Its levels in HSE06 aren't settled, since not every run finished soundly.", "Counting from the valence-band top, the study from r²SCAN's energies, in the same gap, has (+2/+1) unsettled at 0.10 eV; (+1/0) at 0.72 eV. That study's energy at a charge of +1 isn't plain r²SCAN's, whose self-interaction tends to spread a carrier. The trapped hole's energy is taken from its orbital, as calculated in the same structure without that carrier.", "These further numbers aren't settled. By HSE06's own states, at +2 and 0, (+2/0) lies 0.52 eV above the valence-band top.", "The remaining notes are on the crystal's structure and ground state.", "The ground state's band edges weren't searched for again with spin–orbit coupling, so its gap with that may be too wide.", "Without spin–orbit coupling, a wide gap in r²SCAN of an oxide of Bi is typically within about 10% of the measured edge of absorption."]}, "run_times": {"this_property": ["Our DFT code, r²SCAN single point, 2 runs (48 atoms): 20 s (25 k-points) and 49 s (80 k-points) on 16 vCPUs (AMD EPYC).", "Our DFT code, HSE06 single point with band energies (48 atoms, 12 k-points, bands at 5 k-points): 7.1 min on 32 vCPUs (AMD EPYC).", "Our DFT code, r²SCAN single point with band energies (48 atoms, 36 k-points, bands at 4 k-points): 28 s on 16 vCPUs (AMD EPYC).", "Our DFT code, r²SCAN DFPT Γ-point phonons, permittivity and Born charges with their ground state (48 atoms, 25 k-points, further k-points of its own for the field's response): 9.5 min on 16 vCPUs (AMD EPYC).", "pydefect, finite-size charge corrections, 21 runs: 3 to 17 s each on 4 vCPUs (AMD EPYC), summing to 1.9 min.", "Its runs, timed or not, include those on the perfect crystal, and the semilocal search for the defect's structures."]}}